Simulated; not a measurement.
{"formula": "LiAuGa2S4", "space_group": "I-4", "property": "relaxed structure and formation energy", "method": {"name": "r²SCAN", "program": "dft", "known_error": "On compounds other than oxides and halides in our tests, it missed measured formation enthalpies by 0.06 eV per atom and volumes by 1.6% on average. Its competing phases and elements may have used any of our builds. Put on one zero, their energies agreed within 0.13 meV per atom in nine of ten, but about one magnetic run in fifty ended in another state."}, "notes": ["A learned potential took the relaxation's first steps, and DFT finished it. No distortion of lower symmetry was looked for, except any that an order of spins or orbitals brings, so the crystal may be unstable against one.", "The values with spin–orbit coupling rest on a further run, with no atom moved. All the others leave it out.", "The hull is built from a list of measured and predicted phases of these elements, in the same method. Most of those were relaxed by a learned potential and then loosely by DFT, which in a few left the potential's cell as it was.", "In our tests the cohesive energies of 22 transition metals missed by 0.4 eV per atom on average, and a compound carries its elements' errors in proportion.", "A label such as Ga1 counts that element's sites, in the structure's order.", "The formation energy is relative to bcc Li, fcc Au, α-Ga and orthorhombic S₈.", "Our list of phases has no other structure of this formula, so none was compared.", "The gap in r²SCAN is typically 20 to 30% too narrow, by our tests.", "With spin–orbit coupling a gap in r²SCAN is usually too narrow, so it needn't be nearer the real one than the gap without."], "structure": {"cell": {"a": 5.608, "c": 10.437}, "sites": [["Li", "2a", 0, 0, 0], ["Au", "2c", 0, 0.5, 0.25], ["Ga", "2b", 0, 0, 0.5], ["Ga", "2d", 0, 0.5, 0.75], ["S", "8g", 0.2225, 0.2563, 0.6215]], "relaxed_in": "r²SCAN", "before_relaxation": {"source": "a calculated one from the Open Quantum Materials Database", "space_group": "I-4", "cell": {"a": 5.66, "c": 10.436}, "sites": [["Li", "2a", 0, 0, 0], ["Au", "2c", 0, 0.5, 0.25], ["Ga", "2b", 0, 0, 0.5], ["Ga", "2d", 0, 0.5, 0.75], ["S", "8g", 0.2243, 0.2565, 0.6213]]}}, "values": {"formation_energy_eV_per_atom": -0.826, "energy_above_hull_meV_per_atom": 46, "cohesive_energy_eV_per_atom": 3.64, "band_gap_eV": 1.84, "gap_is_direct": false, "least_direct_gap_eV": 1.91, "density_g_per_cm3": 4.77, "volume_Å3_per_atom": 20.52, "magnetic_order": "none", "formation_energy_with_spin_orbit_eV_per_atom": -0.822, "band_gap_with_spin_orbit_eV": 1.73, "least_direct_gap_with_spin_orbit_eV": 1.8, "dimensions_of_bonding": 3, "is_polar": false, "nearest_neighbours_Å": {"Ga–S": 2.29, "Li–S": 2.43, "Au–S": 2.51}, "neighbours": {"Li": "4 S at 2.43 Å [LiS₄ tetrahedron, angles 106 to 117°]", "Au": "4 S at 2.51 Å [AuS₄ tetrahedron, angles 107 to 115°]", "Ga1": "4 S at 2.29 Å [GaS₄ tetrahedron]", "Ga2": "4 S at 2.29 Å [GaS₄ tetrahedron]", "S": "2 Ga at 2.29 Å, 1 Li at 2.43 Å and 1 Au at 2.51 Å"}, "shortest_distances_of_other_pairs_Å": {"Li–Au": 3.83, "Li–Ga": 3.83, "Au–Ga": 3.83, "Ga–Ga": 3.83}, "lowest_mixture_of_other_formulas": [{"formula": "LiGaS2", "space_group": "Pna2_1", "share_of_atoms": 0.5, "formation_energy_eV_per_atom": -1.193, "structure_is_from": "the Materials Project"}, {"formula": "Ga2S3", "space_group": "Cc", "share_of_atoms": 0.312, "formation_energy_eV_per_atom": -0.813, "structure_is_from": "the Materials Project"}, {"formula": "Au2S", "space_group": "Pn-3m", "share_of_atoms": 0.188, "formation_energy_eV_per_atom": -0.112, "structure_is_from": "the Materials Project"}], "energy_above_that_mixture_meV_per_atom": 46}, "notes_on_the_results": {"notes": ["Through its 4 S, Li shares corners with 4 Au and 8 Ga. Through its 4 S, Au shares corners with 4 Li and 8 Ga. Through its 4 S, each Ga shares corners with 4 Li, 4 Au and 4 Ga (Ga–S–Ga 114°).", "No moments survive from a start with parallel spins.", "The band gap is indirect, from a point near k = (0.33, 0.06, 1) to Γ. The least direct gap lies at Γ. Here k is in the reciprocal axes of the conventional cell."]}, "run_times": {"relaxation_and_ground_state": ["The learned potential PET-MAD, first guess at the structure, which DFT may not use (8 atoms): 9 s on 4 vCPUs (AMD EPYC).", "r²SCAN single point, 3 runs (8 atoms): from 11 s (36 k-points) to 14 s (245 k-points) on 4 vCPUs (Intel Xeon), summing to 39 s.", "r²SCAN relaxation (8 atoms, 4×4×4 k-mesh, 5 steps): 17 s on 4 vCPUs (Intel Xeon).", "r²SCAN single point with band energies, 2 runs (8 atoms, 4×4×4 k-mesh): 10 s (bands at 13 k-points) and 17 s (bands at 81 k-points) on 4 vCPUs (Intel Xeon).", "r²SCAN+SOC single point with band energies (8 atoms, 36 k-points, bands at 9 k-points): 16 s on 4 vCPUs (Intel Xeon).", "r²SCAN+SOC single point with band energies (8 atoms, 36 k-points, with a search for the band edges over many further k-points): 11 s on 16 vCPUs (Intel Xeon).", "Together these used 10 vCPU-minutes."]}}